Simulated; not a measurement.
{"subject": "Segregation of Ta to the coincidence interface of Ru(0001) with N-terminated TiN(111)", "series": ["Guests at the coincidence interface of Ru(0001) with N-terminated TiN(111), in which the guest changes", "Ta at the interfaces of Ru (hcp), in which the other material or the faces that meet changes"], "method": "Plane-wave PAW r²SCAN, at a cutoff of 510 eV, with no spin–orbit coupling, zero-point energy or entropy. The periodic cell has 187 sites and one guest for every 1.01 nm² of the interface, 10.8 Å from its images. Its size is fixed, and its second interface, whose atoms are held, is 12.3 Å away across the Ru. The learned potential PET-MAD proposed forms at the interface from 27 starts. r²SCAN relaxed 7 of those forms, mostly the likeliest to be lowest. The perfect crystal, in a cell of 96 sites, was searched likewise. The starts had the guest both on sites and in holes, and an atom that it replaces goes to the perfect crystal. A guest beside a vacancy wasn't tried, and a large one may lie lower there. Nor was it tried on the sites of the TiN or inside that, where it may lie lower. Relaxations ran to 0.015 eV/Å, looser than the program's default, on 4 k-points with a Gaussian smearing of 0.25 eV. Each energy is a single point on 27 k-points, at a smearing of 0.15 eV, with a search for lower electronic states, extrapolated to no smearing. In those the program solves a few k-points and interpolates to the rest, which isn't its default, and the search's trials take a coarser mesh. The other cells' meshes are about as dense. The other methods are such single points on r²SCAN's lowest structures, scaled to their own volume of Ru: PBEsol (480 eV, lengths × 0.9954) and RPBE (480 eV, lengths × 1.0116). Neighbours are an element's atoms up to 1.25 times as far as its nearest. A segregation energy is a form's energy less that of the guest's lowest form in the perfect crystal, so a negative one means that the interface binds it. Whether the guest would dissolve or precipitate isn't tested.", "known_errors": "In our tests on 6 cases at interfaces, twice the area moved the lowest segregation energy by 0.04 eV on average (8% of the mean size, and at most 0.11 eV), and the change in the work of separation by 0.07 eV on average (8% of the mean size, and at most 0.18 eV). Harder searches on other potentials found a form over 0.05 eV lower, in the bulk or at the interface, in none of 20 random cases, and on the faces in 4 of 20. None of those tests had a compound wire or SiO2. ", "lab_check": "Too few measurements could be compared to pass or fail our segregation energies at interfaces. Against the only one, a loosely measured enthalpy at Al's interface with Al₂O₃, r²SCAN bound the guest too weakly, by 57% of the measured size.", "clean_interface": {"method": "r²SCAN", "surface_cells_of_wire_and_partner": [16, 13], "angle_between_their_shortest_lattice_vectors_deg": 13.9, "wire_strain_percent": 0, "partner_principal_strains_percent": [0.3, 0.3], "wire_thickness_A": 12.3, "partner_thickness_A": 8.9, "wire_atoms_in_a_full_layer": 16, "wire_atoms_added_at_the_interface": 0, "wires_outer_layers": [{"atoms": 16, "spacing_from_the_partners_first_layer_A": 1.81}], "pairs_across_the_interface": {"Ru-N": {"shortest_A": 2.0, "within_2.6_A": {"pairs_per_nm2": 23.7, "mean_A": 2.21}}, "Ru-Ti": {"shortest_A": 2.84, "within_3.67_A": {"pairs_per_nm2": 36.5, "mean_A": 3.27}}}, "work_of_separation_J_m2": 2.63, "work_of_parting_one_layer_within_the_wire_J_m2": 5.77, "found_by": "learned potentials' searches over translations and the number of the wire's atoms, with the lowest forms relaxed in r²SCAN. The orientation and termination were chosen, and the interface was kept sharp."}, "in_the_perfect_crystal": [{"form": "in place of Ru", "r²SCAN": {"site_without_the_guest": {"neighbours": "12 Ru at a mean 2.67 Å", "Voronoi_volume_A3": 13.5}, "guest_to_neighbours_A": {"Ru": [2.68, 2.68, 2.68, 2.68, 2.68, 2.68, 2.74, 2.74, 2.74, 2.74, 2.74, 2.74]}, "guest_Voronoi_volume_A3": 14.0, "largest_move_of_the_host_A": 0.03, "guest_Bader_charge_e": 1.4}}], "at_the_interface": [{"form": "in place of Ru, 0.8 Å from the plane", "such_places_per_nm2": 2.96, "r²SCAN": {"site_without_the_guest": {"neighbours": "2 N at a mean 2.23 Å, 9 Ru at a mean 2.70 Å and 3 Ti at a mean 3.26 Å", "Voronoi_volume_A3": 12.6}, "guest_off_that_site_A": 0.35, "guest_to_neighbours_A": {"N": [2.12, 2.12, 2.32], "Ru": [2.68, 2.71, 2.74, 2.81, 2.85, 2.87, 2.87, 2.88, 2.9]}, "guest_Voronoi_volume_A3": 12.5, "largest_move_of_the_host_A": 0.22, "guest_Bader_charge_e": 1.79, "segregation_energy_eV": -1.79}}, {"form": "in place of Ru, 0.9 Å from the plane (the tightest site)", "such_places_per_nm2": 0.99, "r²SCAN": {"site_without_the_guest": {"neighbours": "3 N at a mean 2.43 Å, 9 Ru at a mean 2.67 Å and 1 Ti at a mean 2.84 Å", "Voronoi_volume_A3": 12.4}, "guest_to_neighbours_A": {"N": [2.2, 2.2, 2.2], "Ru": [2.69, 2.69, 2.69, 2.78, 2.78, 2.78, 2.84, 2.84, 2.85], "Ti": [2.73]}, "guest_Voronoi_volume_A3": 12.3, "largest_move_of_the_host_A": 0.16, "guest_Bader_charge_e": 1.8, "segregation_energy_eV": -1.66}}, {"form": "in place of Ru, 0.9 Å from the plane", "such_places_per_nm2": 2.96, "r²SCAN": {"site_without_the_guest": {"neighbours": "2 N at a mean 2.34 Å and 9 Ru at a mean 2.66 Å", "Voronoi_volume_A3": 12.6}, "guest_to_neighbours_A": {"N": [2.06, 2.18], "Ru": [2.67, 2.69, 2.69, 2.7, 2.78, 2.78, 2.78, 2.83, 2.91]}, "guest_Voronoi_volume_A3": 12.6, "largest_move_of_the_host_A": 0.2, "guest_Bader_charge_e": 1.74, "segregation_energy_eV": -1.15}}, {"form": "in place of Ru, 0.9 Å from the plane", "such_places_per_nm2": 2.96, "r²SCAN": {"site_without_the_guest": {"neighbours": "1 N at a mean 2.03 Å and 9 Ru at a mean 2.67 Å", "Voronoi_volume_A3": 12.9}, "guest_off_that_site_A": 0.58, "guest_to_neighbours_A": {"N": [2.01, 2.27, 2.34], "Ru": [2.6, 2.71, 2.78, 2.79, 2.82, 2.83, 2.84, 2.94, 2.97]}, "guest_Voronoi_volume_A3": 12.6, "largest_move_of_the_host_A": 0.35, "guest_Bader_charge_e": 1.77, "segregation_energy_eV": -1.05}}, {"form": "in place of Ru, 0.9 Å from the plane", "such_places_per_nm2": 2.96, "r²SCAN": {"site_without_the_guest": {"neighbours": "1 N at a mean 2.10 Å and 9 Ru at a mean 2.66 Å", "Voronoi_volume_A3": 12.7}, "guest_off_that_site_A": 0.39, "guest_to_neighbours_A": {"N": [2.06, 2.24, 2.5], "Ru": [2.6, 2.68, 2.71, 2.77, 2.78, 2.82, 2.83, 2.86, 2.87], "Ti": [2.8]}, "guest_Voronoi_volume_A3": 12.5, "largest_move_of_the_host_A": 0.21, "guest_Bader_charge_e": 1.76, "segregation_energy_eV": -1.05}}, {"form": "in place of Ru, 0.9 Å from the plane", "such_places_per_nm2": 2.96, "r²SCAN": {"site_without_the_guest": {"neighbours": "1 N at a mean 2.00 Å and 9 Ru at a mean 2.66 Å", "Voronoi_volume_A3": 12.8}, "guest_to_neighbours_A": {"N": [1.97], "Ru": [2.65, 2.68, 2.68, 2.71, 2.71, 2.72, 2.72, 2.73, 2.78]}, "guest_Voronoi_volume_A3": 13.3, "largest_move_of_the_host_A": 0.11, "guest_Bader_charge_e": 1.61, "segregation_energy_eV": -0.62}}, {"form": "in place of Ru, 2.9 Å from the plane (the roomiest site)", "such_places_per_nm2": 0.99, "r²SCAN": {"site_without_the_guest": {"neighbours": "12 Ru at a mean 2.68 Å and 1 N at a mean 3.62 Å", "Voronoi_volume_A3": 13.6}, "guest_to_neighbours_A": {"Ru": [2.65, 2.69, 2.7, 2.7, 2.7, 2.7, 2.71, 2.72, 2.72, 2.73, 2.73, 2.73], "N": [3.61]}, "guest_Voronoi_volume_A3": 14.0, "largest_move_of_the_host_A": 0.05, "guest_Bader_charge_e": 1.42, "segregation_energy_eV": -0.13}}], "lowest_form": {"segregation_energy_eV": {"r²SCAN": -1.79, "PBEsol": -1.96, "RPBE": -1.71}, "agreement": "The methods agree on the sign. In r²SCAN, PBEsol and RPBE the interface binds the guest. They span 0.25 eV, or 13% of the largest."}, "cohesion": {"method": "The cell is parted between its two materials by 13 Å of vacuum, with a dipole correction, and relaxed. The change in the work of separation is the guest's energy on the faces less that in its lowest form at the interface (Rice and Wang's measure), so a positive one strengthens it and a negative one embrittles it. This is ideal brittle parting, with no plasticity, and it matters only as far as the guest gathers there. r²SCAN relaxed 5 of the potential's forms on the faces. The two materials stay joined at the cell's second interface.", "lab_check": "This sort missed its lab check, of the sign of a guest's effect on adhesion. With the guest in the lowest form that counted on either face, r²SCAN (in some cases r²SCAN+rVV10) had the right sign in 12 of 13 cases where it lowers a measured adhesion, and in 6 of 11 where it raises one (3 of 11 before we found values on oxides' faces unsound, and stopped counting them). With the guest kept on the wire's face those were 9 of 13 and 9 of 11. Most of the measurements are loose, and a bare face can be far more reactive than a real one.", "with_the_guest_on_the_face_of_the_wire": {"form": "in place of Ru, 2.0 Å beneath the outermost plane of the face of Ru", "r²SCAN": {"site_without_the_guest": {"neighbours": "12 Ru at a mean 2.66 Å", "Voronoi_volume_A3": 13.2}, "guest_to_neighbours_A": {"Ru": [2.59, 2.6, 2.6, 2.71, 2.71, 2.71, 2.73, 2.73, 2.73, 2.73, 2.73, 2.73]}, "guest_Voronoi_volume_A3": 13.8, "largest_move_of_the_host_A": 0.06, "guest_Bader_charge_e": 1.46, "change_in_work_function_eV": -0.07, "segregation_energy_eV": -0.49}, "change_in_work_of_separation_eV_per_guest": {"r²SCAN": 1.3, "PBEsol": 1.54, "RPBE": 1.29}, "at_this_coverage": {"r²SCAN": {"J_m2": 0.21, "percent_of_the_clean_work": 7.8}}, "agreement": "The methods agree on the sign. In r²SCAN, PBEsol and RPBE it raises the work of this parting, which isn't the easiest. They span 0.25 eV, or 16% of the largest."}, "with_the_guest_on_the_face_of_the_other_material": {"form": "added, 1.1 Å beyond the outermost plane of the face of TiN", "r²SCAN": {"guest_to_neighbours_A": {"N": [1.87, 1.87, 1.87]}, "largest_move_of_the_host_A": 0.33, "guest_Bader_charge_e": 2.22, "change_in_work_function_eV": -2.5, "segregation_energy_eV": -1.45}, "change_in_work_of_separation_eV_per_guest": {"r²SCAN": 0.35, "PBEsol": -0.27, "RPBE": 0.31}, "at_this_coverage": {"r²SCAN": {"J_m2": 0.06, "percent_of_the_clean_work": 2.1}}, "agreement": "The methods disagree on the sign. In PBEsol it lowers the work of separation of the interface. In r²SCAN and RPBE it raises the work of separation of the interface. They span 0.62 eV, or 177% of the largest."}}, "structure": {"about": "The lowest form at the interface, relaxed in r²SCAN, in Å, from the guest outwards. The interface is normal to z.", "cell": [[10.817, 0.0, 0.0], [-5.409, 9.368, 0.0], [0.0, 0.0, 21.232]], "atoms": "Ta 0.00 0.00 0.00; N -0.19 1.67 1.28; N -1.01 -1.20 1.43; N 1.80 -0.45 1.40; Ru 2.65 0.00 -0.42; Ru -1.44 -2.27 -0.34; Ru 1.29 -2.38 -0.38; Ru 1.39 2.42 -0.29; Ru 1.27 -0.71 -2.45; Ru -2.84 0.17 -0.37; Ru -1.41 -0.69 -2.40; Ru -1.41 2.50 -0.28; Ru -0.07 1.63 -2.39; Ti -1.49 0.46 2.55; Ti 0.67 -1.72 2.48; Ti 1.51 1.25 2.49; N -3.12 0.93 1.51; N 0.24 0.00 3.76; N 1.06 -3.40 1.42; Ru -0.08 -3.04 -2.42; N 2.74 2.42 1.41; Ru 2.63 1.64 -2.42; Ru -2.75 1.64 -2.42; Ti -2.23 -2.42 2.48; Ti -0.64 3.35 2.44; Ti 3.52 -0.92 2.40; Ru -0.09 0.09 -4.53; Ru -0.06 -4.61 -0.34; Ru 4.00 -2.32 -0.42; N -3.92 -1.96 1.57; Ru 3.99 2.40 -0.33; N -2.29 3.81 1.42; Ru -4.11 -2.20 -0.41; N -1.82 -4.08 1.41; N -2.68 -0.73 3.79; N -1.84 2.15 3.76; Ru 2.64 -3.04 -2.47; Ru 3.99 -0.71 -2.47; N -0.59 -2.89 3.76; Ru -2.78 -3.04 -2.44; Ru -4.13 2.44 -0.37; Ru 1.28 3.96 -2.44; N 1.07 2.88 3.76; Ru -4.12 -0.70 -2.46; Ru -1.41 3.97 -2.43; N 0.62 4.58 1.53; N 2.32 -2.18 3.77; N 3.14 0.71 3.76; N 3.94 -2.62 1.56; Ti -4.35 -0.28 2.44; Ti -3.55 2.61 2.48; N 4.82 0.25 1.54; Ti -0.18 -4.58 2.51; Ti -0.99 -1.23 4.98; Ti -0.16 1.67 4.96; Ru 1.26 -2.27 -4.57; Ru 2.62 0.08 -4.58; Ru -1.44 -2.26 -4.56; Ru 5.29 0.07 -0.41; Ru 1.27 2.42 -4.56; Ti 2.31 4.12 2.46; Ti 2.71 -3.86 2.47; Ti 1.90 -0.50 4.97; Ru -2.72 -4.58 -0.39; Ru -2.79 0.09 -4.58; Ru -1.43 2.43 -4.56; Ru 2.69 -4.64 -0.39; Ti -3.09 0.96 4.98; Ti 1.06 -3.39 4.97; Ti 2.77 2.40 4.97; Ru -5.47 1.64 -2.44; N -5.21 3.12 1.35; Ru -4.13 3.99 -2.42; N -4.76 1.43 3.78; N -1.41 0.46 6.15; N 0.68 -1.70 6.17; N 1.51 1.18 6.15; Ru -0.09 -4.60 -4.55; Ru 3.97 -2.27 -4.58; Ru 3.97 2.42 -4.54; Ru -4.14 2.43 -4.55; N 5.22 -1.45 3.81; Ti -3.90 -1.92 5.00; Ru 5.34 -3.04 -2.47; Ti -2.26 3.83 4.96; Ti -1.81 -4.12 4.97; Ti 0.68 4.54 4.97; Ru 1.25 -0.69 -6.71; Ti 5.61 -3.12 2.43; Ru -1.45 -0.70 -6.71; Ru -0.11 1.65 -6.70; Ti 3.99 -2.66 5.00; N -3.91 4.30 3.76; Ti 4.81 0.23 4.99; Ru 2.62 -4.60 -4.55; N -2.24 -2.42 6.19; Ru 5.32 0.08 -4.57; N -0.57 3.36 6.15; Ru 5.45 -4.60 -0.39; Ti -6.43 1.94 2.50; N 3.60 -0.98 6.21; N 4.41 -4.34 3.78; Ru -0.11 -3.03 -6.72; Ru 2.60 1.66 -6.70; Ru -2.81 1.64 -6.70; Ti 0.25 -0.04 7.50; N -3.50 2.63 6.18; N -4.33 -0.27 6.22; N -0.15 -4.58 6.20; N 2.34 4.08 6.17; N 2.76 -3.86 6.18; Ti -5.15 3.13 4.98; Ru 3.96 -0.69 -6.71; Ru 2.59 -3.03 -6.73; Ru -2.81 -3.04 -6.73; Ru 1.24 3.99 -6.71; Ru -4.16 -0.70 -6.71; Ru -1.47 3.99 -6.71; Ti -1.80 2.17 7.50; Ti -0.54 -2.91 7.46; Ti -2.65 -0.70 7.54; Ti 1.13 2.84 7.50; Ti 2.34 -2.22 7.46; Ti 3.16 0.66 7.54; Ru -6.82 3.97 -2.42; Ru 5.33 -4.60 -4.57; Ru 6.68 -2.25 -4.58; N -0.14 1.66 8.37; N -0.98 -1.23 8.43; N -6.83 3.60 3.76; N 1.89 -0.54 8.43; Ru -0.12 0.10 -8.81; Ru -5.51 1.65 -6.73; Ru -4.16 3.99 -6.72; Ti -4.74 1.45 7.46; N 5.66 -3.13 6.21; N 7.32 -3.61 3.79; N -3.06 1.00 8.43; Ru 5.30 -3.04 -6.72; N -6.40 1.91 6.19; N 2.78 2.37 8.43; Ru 2.60 0.10 -8.83; Ru 1.23 -2.25 -8.86; Ru 1.22 2.44 -8.82; Ru -1.49 -2.26 -8.85; Ru -1.48 2.43 -8.82; Ru -2.83 0.08 -8.83; N 1.11 -3.40 8.58; Ti 5.27 -1.46 7.59; Ti -3.89 4.29 7.46; N -2.22 3.84 8.43; N 0.75 4.52 8.43; N -3.83 -1.97 8.58; N -1.79 -4.10 8.58; Ti 4.48 -4.35 7.54; N 3.97 -2.69 8.58; N 4.85 0.28 8.58; Ru 3.93 -2.24 -8.86; Ru -0.13 -4.59 -8.86; Ru 3.95 2.43 -8.85; Ru -4.18 2.43 -8.86; Ru 2.57 -4.58 -8.85; Ru 8.03 -4.60 -4.56; Ru 5.29 0.09 -8.86; Ru -6.87 3.99 -6.73; Ru 1.29 -0.62 10.36; Ru -1.42 -0.74 10.34; N -5.14 3.11 8.58; Ru -0.14 1.66 10.36; Ti -6.80 3.60 7.46; Ru -0.10 -3.03 10.32; Ru 2.58 1.75 10.34; Ru -2.83 1.56 10.36; Ru 2.53 -3.00 10.24; Ru 3.94 -0.59 10.30; Ru -2.85 -3.07 10.24; Ti 7.39 -3.62 7.46; Ru -4.13 -0.75 10.30; Ru 1.12 4.04 10.36; Ru -1.58 3.96 10.34; Ru 5.27 -4.58 -8.83; Ru 6.63 -2.26 -8.86; Ru -5.51 1.68 10.24; Ru -4.23 3.97 10.32; Ru 5.17 -3.05 10.30; Ru 7.98 -4.59 -8.86; Ru -6.91 4.04 10.32"}, "run_times": ["relaxations with the learned potential PET-MAD, which propose the guest's sites, 3 runs (96 to 187 atoms): 176 to 292 s each on 16 vCPUs (AMD EPYC).", "r²SCAN relaxation, 4 runs (96 to 97 atoms): 80 to 869 s each on 8 vCPUs (AMD EPYC, Intel Xeon).", "r²SCAN single point, with a search for lower electronic states, in the DFT code, 2 runs (96 atoms): 664 to 991 s each on 8 vCPUs (AMD EPYC).", "PBEsol stresses of the perfect crystal, for its lattice, in the DFT code (2 atoms): 13 s on 16 vCPUs (AMD EPYC).", "PBEsol single point, with a search for lower electronic states, in the DFT code, 2 runs (96 atoms): 512 to 578 s each on 8 vCPUs (AMD EPYC).", "RPBE stresses of the perfect crystal, for its lattice, in the DFT code (2 atoms): 13 s on 16 vCPUs (AMD EPYC).", "RPBE single point, with a search for lower electronic states, in the DFT code, 2 runs (96 atoms): 588 to 946 s each on 8 vCPUs (AMD EPYC, Intel Xeon).", "r²SCAN relaxation, 9 runs (187 atoms): 247 to 525 s each on 16 vCPUs (AMD EPYC, Intel Xeon).", "r²SCAN single point, with a search for lower electronic states, in the DFT code, 8 runs (187 atoms): 1,297 to 2,191 s each on 16 vCPUs (AMD EPYC, Intel Xeon).", "PBEsol single point, with a search for lower electronic states, in the DFT code (187 atoms): 560 s on 16 vCPUs (AMD EPYC).", "PBEsol single point, with a search for lower electronic states, in the DFT code, 5 runs (187 to 188 atoms): 38 to 45 s each on one H200.", "RPBE single point, with a search for lower electronic states, in the DFT code (187 atoms): 869 s on 16 vCPUs (AMD EPYC).", "RPBE single point, with a search for lower electronic states, in the DFT code, 5 runs (187 to 188 atoms): 40 to 65 s each on one H200.", "r²SCAN relaxation, 8 runs (187 to 188 atoms): 17 to 22 s each on one H200.", "r²SCAN single point, with a search for lower electronic states, in the DFT code, 4 runs (187 to 188 atoms): 75 to 84 s each on one H200."]}